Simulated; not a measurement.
{"formula": "Ni5AgGa4", "space_group": "P4/mmm", "property": "relaxed structure and formation energy", "method": {"name": "r²SCAN", "program": "dft", "known_error": "On alloys and other crystals with few anions or none in our tests, it missed measured formation enthalpies by 0.05 eV per atom and volumes by 1.5% on average. Its competing phases and elements may have used any of our builds. Put on one zero, their energies agreed within 0.13 meV per atom in nine of ten, but about one magnetic run in fifty ended in another state."}, "notes": ["A learned potential took the relaxation's first steps, and DFT finished it. No distortion of lower symmetry was looked for, except any that an order of spins or orbitals brings, so the crystal may be unstable against one.", "The hull is built from a list of measured and predicted phases of these elements, in the same method. Most of those were relaxed by a learned potential and then loosely by DFT, which in a few left the potential's cell as it was.", "In our tests the cohesive energies of 22 transition metals missed by 0.4 eV per atom on average, and a compound carries its elements' errors in proportion.", "The states at the Fermi level are averaged over about 0.1 eV.", "A label such as Ni1 counts that element's sites, in the structure's order.", "The formation energy is relative to ferromagnetic fcc Ni, fcc Ag and α-Ga.", "Our list of phases has no other structure of this formula, so none was compared."], "structure": {"cell": {"a": 2.862, "c": 15.001}, "sites": [["Ni", "1a", 0, 0, 0], ["Ni", "2g", 0, 0, 0.1926], ["Ni", "2g", 0, 0, 0.3799], ["Ag", "1d", 0.5, 0.5, 0.5], ["Ga", "2h", 0.5, 0.5, 0.0968], ["Ga", "2h", 0.5, 0.5, 0.2917]], "relaxed_in": "r²SCAN", "before_relaxation": {"source": "a calculated one from the Alexandria database", "space_group": "P4/mmm", "cell": {"a": 2.941, "c": 14.803}, "sites": [["Ni", "1a", 0, 0, 0], ["Ni", "2g", 0, 0, 0.1918], ["Ni", "2g", 0, 0, 0.3797], ["Ag", "1d", 0.5, 0.5, 0.5], ["Ga", "2h", 0.5, 0.5, 0.0966], ["Ga", "2h", 0.5, 0.5, 0.2919]]}}, "values": {"formation_energy_eV_per_atom": -0.265, "energy_above_hull_meV_per_atom": 82, "cohesive_energy_eV_per_atom": 4.01, "band_gap_eV": 0.0, "states_at_fermi_level_per_eV_per_atom": 0.44, "unenhanced_sommerfeld_coefficient_mJ_per_K2_per_mol_of_atoms": 1.03, "density_g_per_cm3": 9.19, "volume_Å3_per_atom": 12.29, "magnetic_order": "none", "dimensions_of_bonding": 3, "is_polar": false, "nearest_neighbours_Å": {"Ni–Ga": 2.42, "Ni–Ag": 2.71}, "neighbours": {"Ni1": "8 Ga at 2.49 Å and 6 Ni (4 at 2.86 and 2 at 2.89 Å)", "Ni2": "8 Ga (4 at 2.48 and 4 at 2.51 Å) and 6 Ni (1 at 2.81, 4 at 2.86 and 1 at 2.89 Å)", "Ni3": "4 Ga at 2.42 Å, 4 Ag at 2.71 Å and 5 Ni (1 at 2.81 and 4 at 2.86 Å)", "Ag": "8 Ni at 2.71 Å and 4 Ag at 2.86 Å", "Ga1": "8 Ni (4 at 2.48 and 4 at 2.49 Å) and 6 Ga (4 at 2.86, 1 at 2.90 and 1 at 2.92 Å)", "Ga2": "8 Ni (4 at 2.42 and 4 at 2.51 Å) and 5 Ga (4 at 2.86 and 1 at 2.92 Å)"}, "shortest_distances_of_other_pairs_Å": {"Ag–Ga": 3.12}, "lowest_mixture_of_other_formulas": [{"formula": "Ni13Ga9", "space_group": "C2/m", "share_of_atoms": 0.55, "formation_energy_eV_per_atom": -0.376, "structure_is_from": "the Materials Project"}, {"formula": "NiGa", "space_group": "P6/mmm", "share_of_atoms": 0.35, "formation_energy_eV_per_atom": -0.402, "structure_is_by_analogy": true}, {"formula": "Ag", "share_of_atoms": 0.1}], "energy_above_that_mixture_meV_per_atom": 82}, "notes_on_the_results": {"notes": ["The NiGa in the mixture lies 41 meV per atom below a measured form, which is in space group Pm-3m (COD 1523760).", "No lower state came from starting with parallel spins."]}, "run_times": {"relaxation_and_ground_state": ["The learned potential PET-OMat, first guess at the structure, which DFT may not use (10 atoms): 11 s on 4 vCPUs (AMD EPYC).", "r²SCAN single point, 5 runs (10 atoms): from 16 s (288 k-points, light settings) to 33 s (864 k-points) on 4 vCPUs (Intel Xeon), summing to 2.0 min.", "r²SCAN relaxation (10 atoms, 324 k-points, 6 steps): 38 s on 4 vCPUs (Intel Xeon).", "r²SCAN relaxation (10 atoms, 864 k-points, 5 steps): 22 s on 16 vCPUs (Intel Xeon).", "r²SCAN single point with band energies (10 atoms, 392 k-points, bands at 175 k-points): 17 s on 16 vCPUs (Intel Xeon).", "Together these used 22 vCPU-minutes."]}}